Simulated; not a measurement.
{"formula": "Dy2MgSi2", "space_group": "P4/mbm", "property": "orbital make-up of the electronic states", "method": {"name": "r²SCAN, with Löwdin's projections of the states", "program": "our DFT code", "known_error": "In our tests on 61 crystals, our DFT code and VASP agreed within 0.05 eV on a centre and 1 point on a share nine times in ten, but another choice of orbitals often changes a share by 10 to 60% of itself, and typically moves a centre by 0.1 eV, or by 0.3 for an early metal's d and 0.7 for a metal's p."}, "notes": ["Our DFT code projects the states on free atoms' orbitals, made orthogonal by Löwdin's method, and our own script averages over energy, so counts and shares are approximate.", "A shell's centre is the mean energy of the middle 80% of its filled states, over all its element's atoms, and its marks are the means around their 10% and 90% points. Its count includes its share of the bonds, so a formally empty shell has one too.", "Energies are from the Fermi level, and states are counted down to −17 eV. A shell may have gaps between its marks, so its centre is a mean and needn't be a level. Weight in a distant band can pull a mark far out, and the centre too.", "Densities of states are of both spins, and are converged to about 5%, except beside narrow peaks and in dips. Those at the Fermi level are averaged over about 0.1 eV, so beside a steep edge they take in its tail.", "The rest of the states lies in shells that aren't named, such as most elements' outer s, or in no orbital, as between the atoms. Most metals' empty p shells aren't projected on, so their neighbours' counts and shares take in part of that weight.", "The d shell of Dy is wide enough to take in part of the neighbours' states, so its weight in the filled states and at the Fermi level can be too high.", "The remaining notes are on the crystal's structure and ground state.", "Dy is calculated as trivalent, with its 4f electrons held in the core, so their moment and levels are left out. Its PAW file is pslibrary's, regenerated with an added f projector that was set by agreement with VASP."], "structure": {"cell": {"a": 7.155, "c": 4.209}, "sites": [["Dy", "4g", 0.1784, 0.6784, 0], ["Mg", "2b", 0, 0, 0.5], ["Si", "4h", 0.3825, 0.8825, 0.5]], "relaxed_in": "r²SCAN", "starting_structure": "a measured one from the Crystallography Open Database"}, "values": {"filled_shells": {"Dy 5d": {"electrons_per_atom": 2.4, "centre_eV": -2.12, "lower_mark_eV": -6.5, "upper_mark_eV": -0.5}, "Si 3p": {"electrons_per_atom": 3.2, "centre_eV": -2.64, "lower_mark_eV": -5.4, "upper_mark_eV": -1.0}}, "states_at_the_fermi_level_per_eV_per_atom": 0.29, "mean_states_per_eV_per_atom_in_ranges_from_the_fermi_level": {"−1.5 to 0 eV": 0.51, "−0.3 to 0 eV": 0.29, "0 to 0.3 eV": 0.28, "0 to 1.5 eV": 0.38}, "shares_at_the_fermi_level_percent": {"Dy 5d": 67, "Si 3p": 21, "the rest": 12}, "states_at_the_fermi_level_per_eV_per_atom_of_its_element": {"Dy 5d": 0.49, "Si 3p": 0.15}}, "ground_state": {"method": "r²SCAN", "program": "our DFT code", "energy_above_hull_meV_per_atom": 0, "magnetic_order_without_4f_moments": "none"}, "notes_on_the_results": {"notes": ["Within 1.5 eV of the Fermi level the density of states, per eV and atom and averaged over about 0.1 eV, is highest (0.79) at the upper end of that range. Within 1.5 eV of the Fermi level it is lowest (0.21) at +0.45 eV."]}, "run_times": {"this_property": ["Our DFT code, r²SCAN single point with density of states (10 atoms, 225 k-points, 1,296-point k-mesh for the density of states): 12 s on 16 vCPUs (AMD EPYC)."]}}